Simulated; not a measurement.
{"reaction": "GeH3(nPr) → GeH3 + nPr", "what": "Loss of nPr from propylgermane as a radical, in the gas", "ligands": {"nPr": "propyl"}, "about": "Each species is calculated as one uncharged molecule in vacuum, in its lowest form found, whatever its form in a real solid, liquid or vapour. Molecules are chosen to fill series, and some have never been made.", "series": ["Loss of nPr from MH3(nPr) as a radical, in the gas", "Loss of X from GeH3X as a radical, in the gas", "Loss of nPr from Ge(nPr)Z3 as a radical, in the gas"], "method": {"program": "The DFT code, in Gaussian basis sets, with all electrons and scalar relativity (X2C).", "structures": "Shapes, conformers and spins were searched with the learned potential OrbMol-v2. The lowest few of each spin were then relaxed in PBE0-D3(BJ), which also gave the harmonic vibrations. That used x2c-TZVPPall on C and H, and the energies' basis on other atoms.", "energies": "Single points on those structures, each with a search for lower electronic states, in x2c-TZVPPall (quadruple zeta from K on) with added diffuse functions, and with no counterpoise correction. Open shells are unrestricted, and so is a singlet where that lowers it. Each species has the spin that is lowest in ωB97M-V, which is the main method. ωB97M(2) is a double hybrid.", "CCSD(T)": "On restricted Hartree–Fock orbitals, in x2c-TZVPPall, plus MP2's change on going to x2c-QZVPPall with added diffuse functions. Hf to Hg instead have cc-pwCVTZ-PP and cc-pwCVQZ-PP, with core potentials. The valence is correlated, with any shells just under it, and the rest is frozen. It isn't extrapolated to a complete basis.", "thermal_terms": "An ideal gas at 1 bar, of rigid rotors with PBE0-D3(BJ)'s unscaled harmonic vibrations. The entropy of modes under about 100 cm⁻¹ is damped by Grimme's formula. Only one conformer counts, so entropies and free energies of floppy molecules are rough. All the methods share these terms, and the spin–orbit shift.", "charges_and_bond_orders": "Intrinsic charges and spin populations come from the DFT code's own form of intrinsic atomic orbitals, and bond orders are Wiberg–Mayer indices in similar orbitals.", "spin_orbit_coupling": "Only degenerate radicals' first-order lowering is counted, from their PBE0 orbitals, or for a free atom from the DFT code's built-in PBE atom."}, "check_against_measurements": "On 36 measured main-group bond enthalpies (nearly all to H, halogens or alkyls, and none of them to Ga or In), ωB97M-V is off by a mean of 10 kJ/mol (3.1%), and passes the marks that were set beforehand. Its changes between like molecules are 18% off, and 40 of the 40 clear ones have the right sign. The other methods' mean errors are PBE0-D3(BJ) 4.7% on 39, r²SCAN-D4 5.4% on 39, ωB97M(2) 3.3%, CCSD(T) 3.3% on 38. Cases that the two ωB97M functionals were probably fitted to don't count for those.", "check_of_the_search": "Of 139 random reactions that were searched again, with 2.5 times the effort and other random starts, 0 of 263 species and 2 of 32 saddles came out over 4 kJ/mol lower. The largest fall in a barrier was 41 kJ/mol (13%). The reaction enthalpies moved by a mean of 0.1 kJ/mol (0.04%). That leaves out 1 whose repeat hadn't ended.", "products_less_reactants": {"enthalpy_at_298_K_kJ_per_mol": {"ωB97M-V": 310.5, "PBE0-D3(BJ)": 303.0, "r²SCAN-D4": 286.0, "ωB97M(2)": 320.1, "CCSD(T)": 316.8}, "agreement": "The 5 values agree on its sign. They span 34 kJ/mol, or 11% of ωB97M-V's.", "its_parts_kJ_per_mol": {"ωB97M-V electronic energy": 327.8, "spin–orbit shift": 0.0, "PBE0-D3(BJ) zero-point energy": -22.7, "heating to 298 K": 5.4}, "PBE0-D3(BJ)_entropy_at_298_K_J_per_mol_K": 176, "ωB97M-V_Gibbs_energy_at_1_bar_kJ_per_mol": {"298 K": 258, "500 K": 222, "700 K": 186}, "D3(BJ)_dispersion's_part_of_PBE0's_value_kJ_per_mol": 7.9}, "the_broken_bond_in_PBE0-D3(BJ)": {"ligand": "nPr", "distances_Å": {"Ge–C": 1.952}, "bond_order": 0.94, "relaxed_force_constant_N_per_m": 255, "ligand's_intrinsic_charge_e": -0.2, "ligand's_Bader_charge_e": -0.34, "electronic_energy_to_part_the_unrelaxed_fragments_kJ_per_mol": 354, "their_relaxation_afterwards_kJ_per_mol": {"the rest": -1, "the ligand": -33}}, "ceilings_on_the_rate": {"method": "A rough ceiling, as no path was searched: the equilibrium constant, times the rate at which the two products would rejoin if every collision of hard spheres 5 Å across did so, and at most kT/h. A barrier to rejoining, a change of spin or the need to line up makes the real rate lower, perhaps by powers of ten. It's the forward rate alone, in the high-pressure limit, so a small molecule at a reactor's pressure can be far slower, and a surface far faster. The rates aren't checked against measurements, and an error of 10 kJ/mol changes one 8-fold at 300 °C. The methods share their entropies, whose error can be tenfold too, and isn't in the spread.", "200 °C": {"log10_of_the_rate_per_s": {"ωB97M-V": -15.2, "PBE0-D3(BJ)": -14.3, "r²SCAN-D4": -12.5, "ωB97M(2)": -16.2, "CCSD(T)": -15.9}, "spread_across_methods_in_powers_of_ten": 3.8, "in_ωB97M-V": {"set_by": "the products' parting", "ΔH_kJ_per_mol": 311, "log10_of_the_prefactor_of_exp(−ΔH/RT)_per_s": 19.2}}, "300 °C": {"log10_of_the_rate_per_s": {"ωB97M-V": -9.2, "PBE0-D3(BJ)": -8.5, "r²SCAN-D4": -7.0, "ωB97M(2)": -10.1, "CCSD(T)": -9.8}, "spread_across_methods_in_powers_of_ten": 3.1, "in_ωB97M-V": {"set_by": "the products' parting", "ΔH_kJ_per_mol": 311, "log10_of_the_prefactor_of_exp(−ΔH/RT)_per_s": 19.1}}, "400 °C": {"log10_of_the_rate_per_s": {"ωB97M-V": -5.0, "PBE0-D3(BJ)": -4.4, "r²SCAN-D4": -3.1, "ωB97M(2)": -5.8, "CCSD(T)": -5.5}, "spread_across_methods_in_powers_of_ten": 2.6, "in_ωB97M-V": {"set_by": "the products' parting", "ΔH_kJ_per_mol": 310, "log10_of_the_prefactor_of_exp(−ΔH/RT)_per_s": 19.0}}}, "species": [{"species": "GeH3(nPr)", "name": "propylgermane", "formula": "C3H10Ge", "spin": "singlet", "starts_relaxed": {"by the learned potential": 24, "by DFT, until clearly higher": 3}, "in_PBE0-D3(BJ)": {"bonds_to_the_centre": [{"ligand": "H", "count": 3, "distances_Å": {"Ge–H": 1.53}, "bond_order": 0.97, "relaxed_force_constant_N_per_m": 265, "ligand's_intrinsic_charge_e": -0.09}, {"ligand": "nPr", "count": 1, "distances_Å": {"Ge–C": 1.952}, "bond_order": 0.94, "relaxed_force_constant_N_per_m": 255, "ligand's_intrinsic_charge_e": -0.2}], "angles_degrees": {"C–Ge–H": [110, 111], "H–Ge–H": [108, 109]}, "centre's_charge_e": {"intrinsic": 0.49, "Bader": 1.42}, "dipole_moment_D": 0.86, "highest_filled_level_eV": -8.25, "orbital_gap_eV": 8.05, "zero_point_energy_kJ_per_mol": 306.9, "entropy_at_298_K_J_per_mol_K": 341, "strongest_harmonic_infrared_bands_[cm⁻¹,km/mol]": [[836, 169], [893, 50], [2135, 379], [3038, 38], [3116, 81]], "atoms_Å": "Ge 0.000 0.000 0.000; H -1.262 -0.861 0.097; H 0.744 -0.069 1.337; H 0.910 -0.585 -1.085; C 0.416 4.195 -0.853; C 0.777 2.756 -0.520; C -0.445 1.853 -0.424; H -0.107 4.256 -1.810; H -0.241 4.619 -0.090; H 1.305 4.827 -0.917; H 1.330 2.728 0.424; H 1.462 2.367 -1.281; H -1.131 2.218 0.346; H -1.000 1.857 -1.366"}}, {"species": "GeH3", "name": "germanium trihydride", "formula": "H3Ge", "spin": "doublet", "⟨S²⟩_in_ωB97M-V": 0.751, "starts_relaxed": {"by the learned potential": 16, "by DFT, until clearly higher": 3}, "in_PBE0-D3(BJ)": {"bonds_to_the_centre": [{"ligand": "H", "count": 3, "distances_Å": {"Ge–H": 1.531}, "bond_order": 0.98, "relaxed_force_constant_N_per_m": 261, "ligand's_intrinsic_charge_e": -0.07}], "angles_degrees": {"H–Ge–H": [111]}, "centre's_charge_e": {"intrinsic": 0.21, "Bader": 0.98}, "centre's_intrinsic_spin_population": 0.97, "dipole_moment_D": 0.02, "highest_filled_level_eV": -6.28, "orbital_gap_eV": 3.5, "zero_point_energy_kJ_per_mol": 52.6, "entropy_at_298_K_J_per_mol_K": 230, "strongest_harmonic_infrared_bands_[cm⁻¹,km/mol]": [[697, 41], [858, 100], [2096, 14], [2142, 283]], "atoms_Å": "Ge 0.000 0.000 0.000; H -1.111 -0.764 -0.724; H 1.319 -0.076 -0.774; H -0.406 1.453 0.260"}}, {"species": "nPr", "name": "propyl radical", "formula": "C3H7", "smiles": "[CH2]CC", "spin": "doublet", "⟨S²⟩_in_ωB97M-V": 0.753}], "run_times": ["search over shapes, conformers and spins, with the learned potential OrbMol-v2, 3 runs (4 to 14 atoms): 13 to 65 s each on 4 vCPUs (AMD EPYC, Intel Xeon).", "PBE0-D3(BJ) relaxations and vibrations, in the DFT code, 3 runs (4 to 14 atoms): 15 to 207 s each on 4 vCPUs (AMD EPYC).", "single points in four functionals, with PBE0's charges and bond orders, in the DFT code, 3 runs (4 to 14 atoms): 13 to 99 s each on 4 vCPUs (AMD EPYC).", "CCSD(T) in a triple-zeta basis, and MP2 in a quadruple-zeta one, in the DFT code (14 atoms): 52 s on 16 vCPUs (AMD EPYC).", "CCSD(T) in a triple-zeta basis, and MP2 in a quadruple-zeta one, in the DFT code (4 atoms): 5 s on 4 vCPUs (AMD EPYC).", "CCSD(T) in a triple-zeta basis, and MP2 in a quadruple-zeta one, in the DFT code (10 atoms): 22 s on 8 vCPUs (AMD EPYC).", "PBE0-D3(BJ) single points of the two unrelaxed fragments, in the DFT code (4 atoms): 7 s on 4 vCPUs (AMD EPYC)."]}